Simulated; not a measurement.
{"formula": "TlScVCl6", "space_group": "P-31c", "property": "altermagnetism and spin splitting", "method": {"name": "r²SCAN+U+rVV10 (U = 1 eV on V)", "program": "dft", "known_error": "Its classing of a given order agreed with a second analysis for all 137 antiferromagnets in our tests, so it is as sure as the calculated order and structure."}, "notes": ["These values belong to the calculated collinear order, which may well not be the real one, and another order would have others.", "The values leave out spin–orbit coupling.", "The remaining notes are on the crystal's structure and ground state.", "In our tests on five chlorides and bromides, the gap in r²SCAN with a U was up to 1.5 eV too narrow.", "r²SCAN+U+rVV10 can choose the wrong magnetic order, or give one to a crystal that really has none."], "caution": "The crystal's structure or ground state is in some doubt; see the notes after the results.", "structure": {"cell": {"a": 6.426, "c": 14.035}, "sites": [["Tl", "2b", 0, 0, 0], ["Sc", "2c", "1/3", "2/3", 0.25], ["V", "2d", "2/3", "1/3", 0.25], ["Cl", "12i", 0, 0.367, 0.6483]], "relaxed_in": "r²SCAN+U+rVV10 (U = 1 eV on V)", "starting_structure": "a calculated one from the Alexandria database"}, "values": {"is_altermagnet": false, "largest_spin_moment_within_a_sphere_μB": 2.48}, "ground_state": {"method": "r²SCAN+U+rVV10", "program": "dft", "energy_above_hull_meV_per_atom": 23, "magnetic_order": "antiferromagnetic", "kind_of_order_is_decided_in_this_method": false}, "notes_on_the_results": {"notes": ["In the calculated order, spins are parallel out to 6.43 Å, and opposed in all of the V–V pairs at 7.94 Å and in all at 10.21 Å. The real crystal's pattern can be another.", "It isn't an altermagnet, since an inversion takes one spin's atoms to the other's, which makes the two spins' bands the same at every k-point. None of the orders that were searched is one.", "The remaining notes are on the crystal's structure and ground state.", "The magnetic order is undecided, since the lowest states are too close to rank with confidence.", "The gap depends on the order: in r²SCAN+U+rVV10 and on the same k-points, another state, with a net moment of 3.0 μB per formula unit, has a gap that is 0.09 eV narrower."]}}